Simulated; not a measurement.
{"formula": "FeNi14Al", "space_group": "Amm2", "property": "Bader charges", "method": {"name": "r²SCAN, with Bader's analysis of the density", "program": "our DFT code", "known_error": "In our tests on over 100 crystals, our DFT code's and VASP's mean charges of an element differed by 0.01 e in the median, and by about 0.3 e at most, in perchlorates, where our DFT code's match a calculation with all the electrons."}, "notes": ["Sites are numbered by element in the order of the structure's list, and are given only where an element's atoms differ by 0.05 e or more.", "A Bader charge is not an oxidation state: in a salt it's usually smaller, and in an alloy it also counts how the atoms share the space.", "Our own script averages the atoms' charges, and gives any maximum of the density on a bond between two like atoms of a non-metal or metalloid to those atoms.", "Electrons between the atoms, as in an electride, count as an atom's unless the density has a maximum there.", "The remaining notes are on the crystal's structure and ground state.", "r²SCAN puts the magnetic metals Cr, Fe and Co too low in energy beside many of their compounds, so one that has been made can seem unstable, most of all where that element is among its competing phases.", "r²SCAN can give a metal moments that are too large, or that the real one lacks, and can choose the wrong order."], "structure": {"cell": {"a": 8.086, "b": 4.994, "c": 8.512}, "sites": [["Fe", "2a", 0, 0, 0], ["Ni", "2b", 0.5, 0, 0.1622], ["Ni", "2b", 0.5, 0, 0.6624], ["Ni", "4c", 0.2502, 0, 0.832], ["Ni", "4c", 0.2512, 0, 0.3311], ["Ni", "4d", 0, 0.2485, 0.7505], ["Ni", "4e", 0.5, 0.2497, 0.4115], ["Ni", "8f", 0.2505, 0.2494, 0.081], ["Al", "2a", 0, 0, 0.4999]], "relaxed_in": "r²SCAN", "starting_structure": "a calculated one from the Alexandria database"}, "values": {"mean_charges_e": {"Fe": 0.16, "Ni": -0.16, "Al": 2.03}, "charges_of_unlike_sites_e": {"Ni1": 0.01, "Ni2": -0.01, "Ni3": -0.02, "Ni4": -0.14, "Ni5": -0.47, "Ni6": -0.03, "Ni7": -0.22}, "mean_basin_volumes_Å3": {"Fe": 11.0, "Ni": 11.1, "Al": 4.9}}, "ground_state": {"method": "r²SCAN", "program": "our DFT code", "energy_above_hull_meV_per_atom": 66, "magnetic_order": "ferromagnetic"}, "run_times": {"this_property": ["Our DFT code, r²SCAN single point with Bader charges (16 atoms, 1,372 k-points, spin-polarised): 8.2 min on 16 vCPUs (Intel Xeon)."]}}